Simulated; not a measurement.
{"material": "amorphous Al₈₀Ca₂₀ oxynitride with 5% N", "nominal_atomic_percent": {"Al": 33.81, "Ca": 8.45, "N": 2.89, "O": 54.85}, "how_its_cells_were_made": "The learned potential PET-MAD-S 1.6 cooled 6 melts of about 101 atoms (starting temperature 3200 to 3600 K) at 71 to 80 K/ps, with its pressure corrected to DFT's, to 45% of their starting temperature, and then to 300 K in a few ps. VASP, in r²SCAN+rVV10 without spin, then relaxed each glass's atoms and volume at 0 K. Springs kept the hot anions from pairing. So fast a quench leaves more disorder than a real glass has, and the composition may really crystallise or unmix.", "cell": "Number 1 of 6. One cell's values scatter about the glass's.", "atoms_in_the_cell": {"Al": 33, "Ca": 8, "N": 3, "O": 53}, "structure": {"method": "A learned potential's quench, last relaxed in r²SCAN+rVV10 by our DFT code.", "cubic_cell_side_angstrom": 10.574, "positions_angstrom": {"Al": [[5.49, 8.62, 9.74], [8.84, 3.27, 3.09], [10.05, 0.51, 2.54], [2.09, 1.97, 1.96], [3.18, 6.71, 4.74], [3.21, 3.39, 3.91], [5.75, 9.22, 2.15], [3.31, 10.21, 0.81], [0.98, 1.74, 4.85], [2.66, 4.39, 6.64], [6.09, 5.45, 9.42], [8.1, 6.36, 7.01], [8.95, 5.51, 0.83], [9.61, 3.94, 5.64], [9.6, 7.98, 2.61], [0.64, 8.6, 0.44], [7.37, 9.31, 7.28], [2.04, 8.61, 8.46], [2.34, 8.34, 2.45], [4.94, 3.09, 7.69], [9.72, 7.68, 8.93], [3.35, 5.24, 1.88], [6.41, 1.94, 2.95], [2.67, 0.78, 7.35], [8.82, 6.27, 4.42], [10.23, 2.69, 0.43], [0.74, 6.19, 6.93], [7.71, 1.73, 6.37], [6.29, 3.83, 1.17], [3.38, 7.08, 10.46], [1.03, 5.12, 9.75], [4.59, 8.88, 6.8], [6.18, 7.74, 4.81]], "Ca": [[7.89, 3.36, 8.81], [3.41, 3.24, 10.22], [0.63, 9.12, 5.44], [10.26, 0.61, 8.34], [7.74, 0.45, 0.61], [8.0, 10.19, 4.26], [6.11, 4.25, 4.84], [4.23, 0.36, 4.22]], "N": [[9.72, 5.71, 6.21], [8.31, 7.92, 7.85], [9.99, 6.09, 9.97]], "O": [[1.72, 9.69, 1.33], [10.31, 2.92, 4.34], [3.43, 7.98, 7.72], [4.8, 2.57, 3.8], [3.41, 2.25, 7.99], [6.26, 2.08, 1.03], [5.12, 6.86, 9.81], [0.46, 1.54, 1.52], [3.77, 10.39, 6.34], [1.77, 7.74, 9.95], [8.61, 1.55, 2.53], [5.32, 3.89, 9.22], [8.8, 6.42, 2.41], [4.79, 4.61, 1.19], [9.22, 9.61, 2.05], [1.15, 0.93, 6.41], [4.58, 7.55, 5.42], [6.22, 0.16, 2.94], [7.25, 1.85, 4.71], [3.87, 9.01, 10.26], [7.1, 5.33, 7.98], [10.56, 0.26, 4.17], [2.33, 1.51, 3.63], [1.52, 4.96, 7.99], [6.4, 9.21, 0.52], [3.24, 1.34, 0.82], [3.66, 5.27, 3.76], [9.14, 1.82, 9.95], [0.96, 3.4, 10.14], [9.5, 3.92, 1.5], [2.16, 3.25, 5.38], [7.24, 6.47, 5.36], [9.44, 7.99, 4.36], [3.31, 7.04, 1.71], [2.1, 5.95, 5.85], [10.04, 9.16, 9.86], [6.41, 2.26, 7.36], [7.03, 3.66, 2.76], [0.6, 7.85, 7.6], [2.63, 5.41, 10.55], [9.02, 2.84, 6.86], [2.24, 8.11, 4.17], [3.98, 9.5, 2.35], [6.42, 9.21, 5.75], [8.52, 4.51, 4.36], [5.81, 9.3, 8.17], [1.88, 10.34, 8.58], [0.61, 7.66, 1.95], [8.35, 0.16, 6.9], [4.41, 4.31, 6.53], [6.48, 8.06, 3.17], [2.46, 3.67, 2.25], [7.32, 4.94, 0.15]]}}, "density": {"method": "The volume that VASP's r²SCAN+rVV10 gave after the learned potential's quench.", "known_error": "It was 4% from the measured density (root mean square) in 45 oxide glasses and dense films.", "g_per_cm3": 2.95}, "thermal_conductivity": {"method": "Calculated by the harmonic theory of Allen and Feldman, in r²SCAN+rVV10 without spin, by our plane-wave PAW DFT code. That relaxed the cell's atoms again at its volume, to 0.003 eV/Å, and found its force constants by perturbation theory, at 500 eV and Γ. They were interpolated to 4×4×4 wavevectors, with the long-ranged forces of the Born charges. A mode's diffusivity sums its couplings to the others by the heat flux, and we gave that sum's delta function a Gaussian's standard deviation of 1.4 meV, which is four spacings of the lower half of the modes. The modes have Bose–Einstein statistics, and the structure is frozen at every temperature. Anharmonicity, the long free paths of sound waves, any electrons' heat and a film's interfaces are left out.", "known_error": "It usually reads low, and it failed its check on films. For about 55 bulk oxide glasses at room temperature, it gave a median 0.8 of the measured value, and 0.65 to 1.1 for eight in ten. About a quarter of those were measured as diffusivities, which we multiplied by our own heat capacities. For 19 oxide and nitride films the median was 0.8 too, but that range was 0.5 to 1.6, and it predicted the changes between one laboratory's films no better than assuming none. In–Zn and In–Ga–Zn oxides read 0.45 to 0.75, and no oxide of Hf or Zr could be checked. Other temperatures are nearly unchecked, and the cold values can be much lower still, as Si₃N₄'s was at 100 K.", "at_300_k_w_per_m_k": 1.21, "along_x_y_and_z_at_300_k_w_per_m_k": [1.16, 1.23, 1.25], "by_temperature_w_per_m_k": {"100 K": 0.52, "150 K": 0.785, "200 K": 0.976, "250 K": 1.11, "300 K": 1.21, "400 K": 1.34, "500 K": 1.42, "600 K": 1.46}}, "dielectric_response": {"method": "Perturbation theory in r²SCAN+rVV10 by our DFT code, on a shifted 2×2×2 mesh, with the ions' part from the harmonic modes at Γ. One soft mode can dominate that part in a cell.", "known_error": "These weren't themselves checked against measurements. In 356 oxide cells both constants were a median 2% above those of a method in VASP, whose static constant erred by about 25% against measured oxides. That one was 1.6 to 1.8 times too high for five of nine films with much La or Zr, and only 0.4 to 0.6 of the four highest measured constants, those of Nb₂O₅, SrTa₂O₆, LaLuO₃ and a bismuth borate.", "electronic_dielectric_constant": 2.86, "static_dielectric_constant": 8.9, "mean_born_charges_e": {"Al": 2.62, "Ca": 2.36, "N": -2.11, "O": -1.87}}, "run_times": ["r²SCAN+rVV10 relaxation, perturbation theory with a field and Allen–Feldman sums in our DFT code (97 atoms): 341 s on 16 vCPUs (AMD EPYC)."]}